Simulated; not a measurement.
{"material": "amorphous Ga₂₆Sb₂₀Te₅₄", "nominal_atomic_percent": {"Ga": 26.0, "Sb": 20.0, "Te": 54.0}, "how_its_cells_were_made": "A learned potential (a NEP) cooled 6 melts of about 100 atoms (starting temperature 1200 K) at 0.7 K/ps, under 0.3 GPa, and another, PET-MAD, annealed them. VASP, in r²SCAN+rVV10 without spin, then relaxed each glass's atoms and volume at 0 K. The melts were cooled under a load, which was chosen to bring six trial glasses near their measured densities. So fast a quench leaves more disorder than a real glass has, and the composition may really crystallise or unmix.", "cells": 6, "density": {"method": "The volume that VASP's r²SCAN+rVV10 gave after the learned potential's quench.", "known_error": "It was about 4% under the measured density in 32 chalcogenide glasses and films.", "g_per_cm3": 5.54}, "thermal_conductivity": {"method": "Calculated by the harmonic theory of Allen and Feldman, in r²SCAN+rVV10 without spin, by our plane-wave PAW DFT code. That relaxed each cell's atoms again at its volume, to 0.003 eV/Å, and found its force constants by perturbation theory, at 420 eV and Γ. They were interpolated to 4×4×4 wavevectors, with the long-ranged forces of the Born charges. Those forces are left out in cell 5, where the filled and empty levels at that k-point, which may be a defect's, lie within 0.5 eV, and the levels there are smeared by 0.05 eV. A mode's diffusivity sums its couplings to the others by the heat flux, and we gave that sum's delta function a Gaussian's standard deviation of 0.31 to 0.33 meV, which is four spacings of the lower half of the modes. The modes have Bose–Einstein statistics, and the structure is frozen at every temperature. Anharmonicity, the long free paths of sound waves, any electrons' heat and a film's interfaces are left out.", "known_error": "It usually reads low, and it failed its check on changes. For about 35 chalcogenide glasses and films at room temperature, it gave a median of about 0.75 of the measured value, and 0.6 to 1.15 for eight in ten. Most bulk selenides read about 0.7, as did Ge₂Sb₂Te₅, the best-measured film, while one laboratory's films and two Te-rich glasses mostly read high. It followed the changes among bulk Ge–Ga–Se glasses, but among like tellurides it did worse than assuming none. Other temperatures are unchecked, and many such glasses soften or crystallise below 600 K.", "numerical_tests": "In tests on about ten chalcogenide cells, another k-point moved the value at 300 K by up to 4%, and the recommended 500 eV by about 1% at most. Leaving out the Born charges' forces lowered it by 2 to 6%. VASP's force constants, with our own sum, gave 7% more in one cell. Twice the atoms moved GeSe₂'s by −1 ± 3%.", "at_300_k_w_per_m_k": 0.147, "its_standard_error_over_the_cells": 0.003, "by_cell_at_300_k_w_per_m_k": {"1": 0.142, "2": 0.14, "3": 0.158, "4": 0.149, "5": 0.142, "6": 0.153}, "thermal_diffusivity_at_300_k_mm2_per_s": 0.122, "by_temperature_w_per_m_k": {"100 K": 0.137, "150 K": 0.143, "200 K": 0.145, "250 K": 0.146, "300 K": 0.147, "400 K": 0.148, "500 K": 0.148, "600 K": 0.148}}, "minimum_thermal_conductivity": {"method": "Cahill and Pohl's formula, for comparison, with the speeds of sound from Voigt's averages of VASP's r²SCAN+rVV10 elastic constants. For those a learned potential proposed how the ions follow a strain.", "known_error": "It reads high. For about 35 chalcogenides, the value at 300 K was a median 1.3 times the measured one, and 1.1 to 2.1 for eight in ten. Such cells' Young's moduli average about 14% under the measured ones, so the speeds are probably a little low.", "longitudinal_and_transverse_speeds_km_per_s": [2.49, 1.39], "at_300_k_w_per_m_k": 0.28, "at_high_temperature_w_per_m_k": 0.28}, "thermodynamics": {"method": "Our harmonic sums over the same r²SCAN+rVV10 modes of our DFT code, at constant volume.", "known_error": "They weren't checked against measurements. They leave out anharmonicity, expansion, the glass transition and the configurational entropy.", "heat_capacity_j_per_g_k": {"100 K": 0.177, "150 K": 0.2, "200 K": 0.209, "250 K": 0.214, "300 K": 0.217, "400 K": 0.22, "500 K": 0.221, "600 K": 0.222}, "vibrational_entropy_at_300_k_j_per_k_and_mole_of_atoms": 45.8, "zero_point_energy_mev_per_atom": 20.7}, "vibrations": {"method": "Our sums over the same harmonic r²SCAN+rVV10 modes and Allen–Feldman diffusivities of our DFT code, with the cells pooled. A participation ratio is 1 where all atoms share a mode's energy equally.", "known_error": "They weren't checked against measurements. In four cells of various glasses, VASP's wavenumbers agreed within about 5 cm⁻¹ (root mean square). So small a cell describes the lowest band poorly, and overstates a localised mode's participation ratio.", "columns": ["per cent of the modes", "their mean diffusivity in mm²/s", "per cent of the conductivity at 300 K", "their mean participation ratio at Γ", "per cent of the infrared intensity at Γ, by the Born charges of cells 1, 2, 3, 4 and 6"], "by_wavenumber_per_cm": {"0 to 20": [1.9, 0.652, 10.5, 0.26, 0.7], "20 to 40": [9.8, 0.305, 25.2, 0.45, 3.7], "40 to 60": [15.3, 0.211, 27.1, 0.5, 5.2], "60 to 80": [14.7, 0.155, 19.0, 0.48, 6.9], "80 to 100": [8.9, 0.093, 6.9, 0.34, 8.4], "100 to 120": [6.1, 0.041, 2.1, 0.19, 6.3], "120 to 140": [8.9, 0.039, 2.8, 0.21, 9.2], "140 to 160": [8.1, 0.026, 1.7, 0.14, 11.0], "160 to 180": [7.4, 0.026, 1.5, 0.14, 13.2], "180 to 200": [7.2, 0.028, 1.6, 0.13, 14.7], "200 to 220": [6.1, 0.021, 1.0, 0.1, 11.5], "220 to 240": [4.7, 0.016, 0.6, 0.07, 8.1], "240 to 260": [0.6, 0.004, 0.0, 0.03, 0.8], "260 to 280": [0.1, 0.0, 0.0, 0.02, 0.1]}}, "dielectric_response": {"method": "Perturbation theory in r²SCAN+rVV10 by our DFT code, on one shifted k-point, with the ions' part from the harmonic modes at Γ. One soft mode can dominate that part in a cell, so these are medians over cells 1, 2, 3, 4 and 6.", "known_error": "These weren't checked against measurements, and defect levels in a quenched cell's gap can inflate them. In 99 chalcogenide cells the electronic constant was a median 6% above that of a method in VASP, and the static one 9%. In cells 1, 2, 3, 4 and 6, the program warned that the k-points may be too few for this response.", "electronic_dielectric_constant": 14.2, "static_dielectric_constant": 29.1, "mean_born_charges_e": {"Ga": 2.44, "Sb": 1.92, "Te": -1.91}}, "run_times": ["r²SCAN+rVV10 relaxation, perturbation theory with a field and Allen–Feldman sums in our DFT code, 5 runs (100 atoms): 3,931 to 4,711 s each on 16 vCPUs (AMD EPYC).", "r²SCAN+rVV10 relaxation, perturbation theory and Allen–Feldman sums in our DFT code (100 atoms): 3,799 s on 16 vCPUs (AMD EPYC)."]}